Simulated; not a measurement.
{"material": "amorphous SiO₂/largely crystalline HfO₂ with an oxide layer of 75% P and 25% Nd", "family": "dipole layers between amorphous silica and largely crystalline hafnia", "design": {"dopant": "P", "codopant": "Nd", "share": 25}, "added_cations_1e14_per_cm2": {"Nd": 1.81, "P": 5.44}, "method": "Learned potentials made this structure. NEP89 quenched the two films, and PET-MAD relaxed them, and then, with every mass set to 25 u, melted the middle of the stack at 5000 K, held it at 3200 K for 4.5 ps, cooled it to 1400 K in 9 ps and then to 100 K, and relaxed it. r²SCAN in our DFT code at 500 eV (PAW, Γ point, dipole correction) then relaxed it for up to 12 steps, towards 0.12 eV/Å. Atoms tagged 0 stayed where the potentials put them, and those tagged 2 moved as one body. The undoped stacks' and crystalline oxides' values were calculated beforehand in our DFT code, with the same PAW files. A threshold shift is the vacuum step of a blank, which is the same stack with a layer of HfO₂, less this stack's. The learned potential is poor for open 4f shells, so it melted La in place of Nd, and only the DFT relaxation tells the two apart. There Nd is trivalent, with its 4f electrons held in the core, so their levels are left out of the gap. In trials with P alone, no chain of bonds joined the silica to the hafnia in 3 of 16 cells. The shift of such a cell is that of two separate faces with the oxide between them, and not of a bonded gate stack.", "check_against_measurements": "This method missed its check: for six elements, differences between mean shifts were 0.32 V off, where 0.25 was allowed and predicting no change gives 0.44. That supports a large change's direction, and not its size. The other quantities are unchecked. No measured shift was compared for Nd. No measured shift was compared for P.", "limits": "There is no silicon channel, gate metal or fixed charge, and the layer was put at the interface by hand. The potentials have no explicit long-range electrostatics. PET-MAD's energies favour large dipoles more than r²SCAN's do, so it probably exaggerates differences between layers. The slab's free faces can set its gap. The melt's height is fixed by an assumed volume for each oxide, which the added thickness mostly repeats.", "note": "This is one small glass. Its step scatters from glass to glass by 0.6 to 1.2 V, depending on the layer, so only the mean of many is a prediction. A state's shares are as our DFT code divides it among the atoms, and another division would give other shares.", "caution": "Some of these results are doubtful; see the notes after them.", "zero_of_the_shifts": "The blank only adds HfO₂ to HfO₂, which should shift nothing, yet its vacuum step lies 0.26 ± 0.05 V from that of the stack with no layer, for an unknown cause. So the zero of these shifts is unsure by about that much, and those from the blank were mostly more negative than the measured ones.", "threshold_shift_of_all_cells_V": {"mean": -0.706, "standard_error": 0.099, "cells": 126, "mean_from_the_stack_with_no_layer": -0.432}, "r2SCAN": {"vacuum_step_hafnia_less_silica_eV": -0.185, "slab_gap_eV": 3.881, "highest_filled_state_shares": {"O": 0.95, "Si": 0.0, "Hf": 0.05, "P": 0.0, "Nd": 0.0}, "lowest_empty_state_shares": {"O": 0.35, "Si": 0.01, "Hf": 0.61, "P": 0.04, "Nd": 0.0}, "threshold_shift_V": -1.455, "largest_force_left_eV_per_angstrom": 0.061, "dopants": {"Nd": {"effective_coordination_number": 5.91, "oxygen_bond_angstrom": 2.417, "share_of_its_oxygens_on_Si": 0.0, "share_of_its_oxygens_on_Hf": 0.69}, "P": {"effective_coordination_number": 3.88, "oxygen_bond_angstrom": 1.54, "share_of_its_oxygens_on_Si": 0.09, "share_of_its_oxygens_on_Hf": 0.59}}, "Si_O_Si_bridges": 47, "oxygens_on_one_Si": 2, "O_O_bonds": 0}, "HSE06_on_that_structure": {"vacuum_step_hafnia_less_silica_eV": -0.205, "slab_gap_eV": 4.976}, "structure_from_the_learned_potentials": {"cell_angstrom": [10.5, 10.5, 30.0], "elements": "O O Si O Si O Si O O O O Si O Si O O Si O O O O O O Si O O O O Si O O O Si Si Si O O Si O O Si O Si O O Si Si O O Si O Si Si O Si Si O O O O O O O O O O O Si O O Si Si O O Hf Hf O O O Hf Hf O O O O Hf Hf O Hf O Hf Hf O O O O O O O Hf Hf O O O O O O O O O Hf Hf O O O Hf Hf O O Hf O Hf O O O O Hf O Hf Hf O Hf Hf O O O O O Hf O Hf O O O P O O O O O P O O P Nd P O O O O O P O O O O O Nd P O", "tags": "00001100111011010101000000110000100001011011001110101111010001100100101011122122111212212221211121221111211112211212122221222111222112221212122111111111111111111111111111", "positions_angstrom": [[2.664, 7.051, 7.366], [5.564, 3.476, 7.838], [6.219, 0.589, 6.868], [2.446, 10.055, 8.778], [4.231, 4.132, 11.713], [7.068, 10.088, 9.984], [6.163, 3.412, 6.337], [1.375, 8.033, 5.334], [8.462, 9.318, 11.912], [6.749, 6.479, 9.956], [0.539, 9.307, 12.532], [8.824, 4.387, 7.155], [4.881, 5.66, 11.796], [6.288, 2.009, 12.002], [7.292, 1.156, 7.98], [0.959, 5.371, 10.376], [5.41, 6.345, 5.844], [4.186, 7.098, 9.732], [6.736, 7.254, 5.534], [10.46, 10.027, 10.077], [0.376, 8.959, 7.585], [8.032, 5.595, 7.835], [9.531, 3.603, 8.396], [0.558, 3.048, 8.418], [3.46, 4.846, 8.416], [6.916, 9.828, 6.133], [5.091, 2.989, 12.534], [6.261, 1.985, 10.367], [0.179, 8.973, 5.987], [4.008, 6.889, 5.15], [3.392, 2.081, 8.438], [5.607, 4.732, 5.52], [1.179, 3.947, 11.11], [7.649, 8.38, 6.325], [3.836, 6.4, 8.293], [9.908, 4.815, 6.015], [5.872, 1.86, 5.871], [9.902, 10.054, 11.615], [5.21, 6.528, 7.442], [1.255, 7.883, 9.853], [9.176, 2.321, 11.672], [7.77, 8.082, 7.936], [5.417, 6.885, 10.802], [9.312, 6.888, 9.766], [9.162, 8.438, 5.688], [3.307, 0.58, 7.815], [7.935, 6.791, 8.899], [9.911, 1.018, 12.286], [10.265, 3.533, 11.846], [0.934, 4.253, 5.909], [2.58, 4.033, 11.976], [4.21, 3.451, 8.702], [7.382, 1.136, 9.571], [6.298, 0.39, 12.383], [1.02, 9.288, 9.041], [6.871, 9.595, 11.522], [0.987, 2.714, 5.288], [4.454, 3.614, 10.243], [1.383, 4.032, 7.439], [1.86, 5.415, 5.276], [4.829, 0.07, 7.564], [1.237, 2.892, 9.872], [8.777, 1.768, 10.165], [2.594, 0.757, 6.36], [7.766, 3.491, 6.356], [7.761, 2.638, 12.422], [0.278, 0.039, 5.48], [2.464, 6.873, 5.746], [5.895, 8.273, 11.582], [0.528, 1.597, 7.669], [0.245, 6.794, 10.48], [1.073, 1.298, 6.139], [5.032, 0.21, 21.139], [2.863, 4.95, 15.877], [8.918, 5.302, 20.706], [2.468, 8.701, 24.43], [0.998, 8.704, 23.036], [7.421, 1.926, 16.095], [8.969, 8.712, 22.829], [2.47, 1.699, 24.429], [8.642, 8.673, 20.704], [10.174, 10.198, 21.278], [10.062, 4.944, 19.012], [1.322, 10.453, 24.85], [10.329, 1.569, 19.421], [2.469, 5.197, 24.427], [10.386, 3.451, 23.314], [10.19, 3.52, 21.196], [7.723, 5.203, 24.414], [3.767, 6.95, 24.799], [5.132, 6.952, 23.324], [3.527, 1.59, 20.749], [3.766, 10.45, 24.805], [4.91, 3.434, 21.234], [5.45, 3.076, 15.106], [4.228, 7.362, 14.62], [8.969, 1.702, 22.832], [7.636, 6.863, 20.821], [1.001, 5.2, 23.031], [5.13, 10.452, 23.326], [3.396, 5.49, 20.793], [5.095, 7.252, 17.656], [2.272, 7.072, 20.517], [4.979, 6.776, 21.11], [3.715, 8.706, 22.844], [4.654, 5.119, 19.205], [10.11, 6.997, 21.232], [2.42, 3.53, 20.452], [9.216, 2.936, 17.448], [6.244, 8.703, 23.03], [5.133, 3.451, 23.323], [0.722, 3.266, 19.421], [7.738, 3.336, 20.592], [6.247, 1.7, 23.037], [7.39, 5.268, 18.878], [10.388, 6.952, 23.312], [1.279, 8.881, 20.506], [9.02, 6.955, 24.782], [6.576, 10.45, 24.848], [7.722, 8.703, 24.415], [8.972, 5.204, 22.829], [6.061, 6.844, 19.406], [1.322, 3.452, 24.85], [9.018, 10.454, 24.792], [3.718, 1.698, 22.843], [10.046, 8.683, 19.27], [6.062, 0.047, 19.481], [8.906, 7.057, 17.091], [7.724, 1.701, 24.42], [10.384, 10.454, 23.317], [3.767, 3.447, 24.799], [3.649, 6.864, 16.513], [8.909, 1.612, 20.756], [6.247, 5.203, 23.029], [6.577, 3.455, 24.845], [1.325, 6.949, 24.845], [6.874, 8.716, 19.269], [9.017, 3.453, 24.785], [8.87, 5.181, 17.297], [3.718, 5.198, 22.843], [6.021, 3.607, 19.562], [1.0, 1.703, 23.034], [6.578, 6.954, 24.843], [7.663, 0.05, 20.806], [6.606, 3.307, 16.03], [0.013, 6.951, 12.127], [7.629, 1.31, 18.539], [1.881, 6.339, 17.576], [1.731, 3.747, 17.623], [0.21, 5.074, 16.151], [1.574, 5.045, 16.786], [7.553, 4.473, 15.817], [1.873, 9.41, 18.427], [3.108, 8.411, 14.352], [10.375, 8.709, 16.945], [0.53, 7.926, 13.224], [5.944, 3.462, 17.422], [3.429, 9.712, 13.794], [10.283, 7.904, 14.496], [2.592, 1.368, 18.765], [2.354, 10.478, 20.926], [2.901, 10.494, 18.046], [5.015, 1.898, 19.155], [2.395, 8.335, 15.772], [9.273, 0.405, 16.815], [2.883, 0.425, 16.577], [4.306, 9.987, 18.428], [3.748, 2.592, 16.798], [8.502, 1.605, 17.272], [2.056, 7.568, 13.401]]}, "structure_after_r2SCAN": {"cell_angstrom": [10.5, 10.5, 30.0], "elements": "O O Si O Si O Si O O O O Si O Si O O Si O O O O O O Si O O O O Si O O O Si Si Si O O Si O O Si O Si O O Si Si O O Si O Si Si O Si Si O O O O O O O O O O O Si O O Si Si O O Hf Hf O O O Hf Hf O O O O Hf Hf O Hf O Hf Hf O O O O O O O Hf Hf O O O O O O O O O Hf Hf O O O Hf Hf O O Hf O Hf O O O O Hf O Hf Hf O Hf Hf O O O O O Hf O Hf O O O P O O O O O P O O P Nd P O O O O O P O O O O O Nd P O", "tags": "00001100111011010101000000110000100001011011001110101111010001100100101011122122111212212221211121221111211112211212122221222111222112221212122111111111111111111111111111", "positions_angstrom": [[2.664, 7.051, 7.366], [5.564, 3.476, 7.838], [6.219, 0.589, 6.868], [2.446, 10.055, 8.778], [4.264, 4.131, 11.705], [7.102, 10.086, 9.996], [6.163, 3.412, 6.337], [1.375, 8.033, 5.334], [8.483, 9.282, 11.929], [6.762, 6.487, 9.946], [0.578, 9.212, 12.585], [8.824, 4.387, 7.155], [4.906, 5.656, 11.756], [6.332, 2.002, 12.04], [7.292, 1.156, 7.98], [0.968, 5.318, 10.332], [5.41, 6.345, 5.844], [4.196, 7.109, 9.72], [6.736, 7.254, 5.534], [10.497, 9.962, 10.119], [0.376, 8.959, 7.585], [8.032, 5.595, 7.835], [9.531, 3.603, 8.396], [0.558, 3.048, 8.418], [3.46, 4.846, 8.416], [6.916, 9.828, 6.133], [5.15, 3.026, 12.548], [6.31, 1.99, 10.398], [0.179, 8.973, 5.987], [4.008, 6.889, 5.15], [3.392, 2.081, 8.438], [5.607, 4.732, 5.52], [1.21, 3.914, 11.104], [7.649, 8.38, 6.325], [3.836, 6.4, 8.293], [9.908, 4.815, 6.015], [5.872, 1.86, 5.871], [9.944, 9.98, 11.664], [5.21, 6.528, 7.442], [1.291, 7.832, 9.806], [9.226, 2.266, 11.691], [7.77, 8.082, 7.936], [5.43, 6.896, 10.791], [9.338, 6.87, 9.722], [9.162, 8.438, 5.688], [3.307, 0.58, 7.815], [7.945, 6.791, 8.894], [9.959, 0.957, 12.302], [10.319, 3.476, 11.856], [0.934, 4.253, 5.909], [2.612, 4.025, 11.959], [4.21, 3.451, 8.702], [7.412, 1.133, 9.582], [6.322, 0.378, 12.391], [1.035, 9.26, 9.044], [6.897, 9.589, 11.535], [0.987, 2.714, 5.288], [4.47, 3.584, 10.241], [1.383, 4.032, 7.439], [1.86, 5.415, 5.276], [4.829, 0.07, 7.564], [1.253, 2.867, 9.859], [8.822, 1.74, 10.172], [2.594, 0.757, 6.36], [7.766, 3.491, 6.356], [7.82, 2.595, 12.445], [0.278, 0.039, 5.48], [2.464, 6.873, 5.746], [5.912, 8.274, 11.569], [0.528, 1.597, 7.669], [0.27, 6.748, 10.428], [1.073, 1.298, 6.139], [5.487, -0.632, 21.087], [3.324, 4.236, 15.791], [9.379, 4.436, 20.637], [2.91, 7.821, 24.365], [1.44, 7.824, 22.971], [7.896, 0.998, 16.043], [9.41, 7.832, 22.764], [2.912, 0.82, 24.364], [9.06, 7.791, 20.641], [10.619, 9.317, 21.205], [10.503, 4.064, 18.94], [1.764, 9.573, 24.785], [10.794, 0.714, 19.36], [2.911, 4.318, 24.362], [10.828, 2.571, 23.249], [10.656, 2.646, 21.124], [8.165, 4.323, 24.349], [4.209, 6.07, 24.734], [5.574, 6.072, 23.259], [3.966, 0.729, 20.698], [4.208, 9.571, 24.74], [5.382, 2.543, 21.161], [5.906, 2.111, 15.033], [4.36, 6.894, 14.414], [9.411, 0.822, 22.767], [8.064, 5.974, 20.684], [1.443, 4.32, 22.966], [5.572, 9.572, 23.261], [3.844, 4.617, 20.726], [5.404, 6.36, 17.499], [2.714, 6.193, 20.417], [5.432, 5.893, 21.013], [4.157, 7.826, 22.779], [5.096, 4.218, 19.128], [10.544, 6.12, 21.164], [2.871, 2.672, 20.427], [9.716, 2.042, 17.358], [6.686, 7.823, 22.965], [5.575, 2.571, 23.258], [1.193, 2.407, 19.361], [8.199, 2.471, 20.523], [6.688, 0.82, 22.972], [7.808, 4.39, 18.749], [10.83, 6.072, 23.247], [1.714, 8.022, 20.427], [9.461, 6.075, 24.717], [7.018, 9.57, 24.783], [8.163, 7.823, 24.35], [9.414, 4.324, 22.764], [6.468, 5.963, 19.283], [1.764, 2.572, 24.785], [9.46, 9.575, 24.727], [4.16, 0.819, 22.778], [10.458, 7.806, 19.212], [6.502, -0.816, 19.435], [9.409, 6.138, 16.976], [8.166, 0.821, 24.355], [10.826, 9.575, 23.252], [4.208, 2.567, 24.734], [3.962, 6.212, 16.311], [9.372, 0.733, 20.687], [6.688, 4.323, 22.964], [7.019, 2.575, 24.78], [1.767, 6.069, 24.78], [7.261, 7.842, 19.178], [9.459, 2.573, 24.72], [9.314, 4.289, 17.217], [4.16, 4.318, 22.778], [6.487, 2.733, 19.494], [1.442, 0.823, 22.97], [7.02, 6.074, 24.778], [8.107, -0.827, 20.737], [7.07, 2.369, 15.945], [0.012, 6.9, 12.059], [8.1, 0.467, 18.5], [2.206, 5.662, 17.368], [2.303, 3.071, 17.64], [0.685, 4.122, 16.051], [2.027, 4.277, 16.698], [8.018, 3.529, 15.712], [2.25, 8.656, 18.322], [3.252, 7.986, 14.299], [10.796, 7.891, 16.922], [0.616, 7.781, 13.187], [6.416, 2.562, 17.336], [3.595, 9.321, 13.84], [10.429, 7.661, 14.484], [3.003, 0.59, 18.717], [2.799, 9.61, 20.846], [3.347, 9.7, 18.033], [5.451, 1.036, 19.054], [2.58, 7.746, 15.71], [9.74, -0.494, 16.807], [3.511, -0.339, 16.583], [4.678, 9.101, 18.516], [4.223, 1.831, 16.851], [8.978, 0.723, 17.228], [2.127, 7.345, 13.258]]}, "notes_on_the_results": {"known_limit": "Where our DFT code holds a lanthanide's 4f shell in the core, it uses pslibrary's PAW files with an added f projector. That projector was set by agreement with VASP, so a repeat in VASP isn't wholly independent. "}, "run_times": ["melt and quench of 2 cells with the learned potential PET-MAD, 64 runs (170 atoms): 2,519 to 5,143 s each on 4 vCPUs (AMD EPYC, Intel Xeon).", "r²SCAN relaxation in our DFT code, 127 runs (170 atoms): 147 to 1,183 s each on 16 vCPUs (AMD EPYC, Intel Xeon).", "HSE06 single point in our DFT code, 4 runs (170 atoms): 701 to 963 s each on 16 vCPUs (Intel Xeon).", "r²SCAN relaxation in our DFT code (170 atoms): 905 s on 16 vCPUs (Intel Xeon)."]}